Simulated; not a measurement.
{"property": "energy of a planar fault", "host": "Ru", "host_structure": "fcc", "fault": "intrinsic stacking fault on (1 1 1)", "condition": "+2% of biaxial strain", "series": ["The intrinsic stacking fault on (1 1 1) in fcc Ru, by biaxial strain"], "definition": "The energy is the excess over the perfect crystal, for each unit of the fault's area. A negative energy means that the faulted crystal lies below the perfect one. The strain lies in the fault's plane, and the crystal is free along the normal.", "method": "r²SCAN, with plane waves and PAW, in a periodic cell of 11 atoms with no vacuum, and one fault in its 24 Å. The stacking defines the structure, so none was searched for. The atoms and the cell relaxed along the normal, keeping the threefold symmetry. The plane waves faded out smoothly about a cutoff of 450 eV, with Gaussian smearing of 0.2 eV, and energies are taken to zero width. It was relaxed on 22×22×3 k-points, and its energy is on 41×41×5. The DFT code's search for lower electronic states ran on each final structure, and included magnetic ones. PBEsol, RPBE and LDA repeated it as single points on r²SCAN's structures, at 360, 360 and 360 eV. The structures were scaled by 0.996 for PBEsol, 1.012 for RPBE and 0.990 for LDA, which brings the pure host to that functional's own volume. There is no spin–orbit coupling, and no vibration or temperature. Neighbours are listed out to 3.27 Å, or to 1.22 times the nearest one's distance if that is more.", "known_errors": "Against measured intrinsic faults in eight fcc metals, three of them from compilations, the median error was 7% (11 mJ/m²) in r²SCAN, 9% in PBEsol and 21% in RPBE. Other stackings weren't checked, nor any hcp metal but Co. Cells half as long again moved 14 faults' energies by 1.2 mJ/m² (0.5%) on average, and at most by 9 (2.5%). A metal's expansion is an estimate, corrected by the finer mesh's stress and a guessed stiffness, and can differ by 0.05 Å from its relaxed structure's. The effect of strain or of carriers hasn't been checked against measurements.", "fault_energy_mJ_per_m2": {"r2SCAN": -747, "PBEsol": -720, "RPBE": -653, "LDA": -744}, "agreement": "The methods agree on the sign. They span 94, or 13% of their mean size.", "at_the_fault_r2SCAN": {"energy_for_each_cell_of_the_plane_meV": -301.1, "area_of_that_cell_ang2": 6.46, "on_the_coarser_mesh_mJ_per_m2": -737, "expansion_along_the_normal_ang": -0.1, "layers_by_cubic_or_hexagonal_stacking": "ccccchhcccc", "nearest_inequivalent_atoms": [{"element": "Ru", "height_ang": -5.37, "stacking": "cubic", "neighbours_ang": "3 Ru at 2.667, 3 Ru at 2.699, 6 Ru at 2.730", "bader_charge_e": 0.0}, {"element": "Ru", "height_ang": -3.18, "stacking": "cubic", "neighbours_ang": "3 Ru at 2.658, 3 Ru at 2.699, 6 Ru at 2.730", "bader_charge_e": -0.01}, {"element": "Ru", "height_ang": -1.04, "stacking": "hexagonal", "neighbours_ang": "3 Ru at 2.611, 3 Ru at 2.658, 6 Ru at 2.730", "bader_charge_e": 0.01}]}, "perfect_crystal_r2SCAN": {"space_group": "Fm-3m (225)", "unstrained_cell_to_which_the_indices_refer": {"a_ang": 3.786, "b_ang": 3.786, "c_ang": 3.786, "alpha": 90.0, "beta": 90.0, "gamma": 90.0}, "bulk_modulus_at_fixed_shape_and_sites_GPa": 332, "stress_xx_yy_zz_GPa_tension_positive": [13.7, 13.7, 0.0], "atoms": [{"element": "Ru", "neighbours_ang": "6 Ru at 2.679, 6 Ru at 2.730", "bader_charge_e": 0.0}]}, "structure_r2SCAN": {"space_group": "P-3m1 (164)", "cell_ang": [[2.73, 0.0, 0.0], [1.365, 2.365, 0.0], [0.0, 0.0, 23.724]], "atoms_ang": ["Ru 0.000 0.000 0.047", "Ru 2.730 1.576 2.212", "Ru 1.365 0.788 4.386", "Ru 0.000 0.000 6.537", "Ru 2.730 1.576 8.728", "Ru 1.365 0.788 10.869", "Ru 2.730 1.576 12.950", "Ru 1.365 0.788 15.091", "Ru 0.000 0.000 17.282", "Ru 2.730 1.576 19.434", "Ru 1.365 0.788 21.607"]}, "run_times": ["r²SCAN relaxation of the perfect crystal, in the DFT code (1 atoms): 14 s on 8 vCPUs (AMD EPYC).", "r²SCAN relaxation of a fault, with single points of it and of the perfect crystal, in the DFT code (11 atoms): 346 s on 16 vCPUs (AMD EPYC).", "PBEsol search for the perfect crystal's volume, in the DFT code (1 atoms): 8 s on 8 vCPUs (AMD EPYC).", "PBEsol single points on r²SCAN's structures, in the DFT code (11 atoms): 92 s on 16 vCPUs (AMD EPYC).", "RPBE search for the perfect crystal's volume, in the DFT code (1 atoms): 7 s on 8 vCPUs (AMD EPYC).", "RPBE single points on r²SCAN's structures, in the DFT code (11 atoms): 273 s on 16 vCPUs (Intel Xeon Platinum 8375C).", "LDA search for the perfect crystal's volume, in the DFT code (1 atoms): 4 s on 8 vCPUs (AMD EPYC).", "LDA single points on r²SCAN's structures, in the DFT code (11 atoms): 155 s on 16 vCPUs (Intel Xeon)."]}